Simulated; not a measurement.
{"formula": "HfNi4Au", "space_group": "F-43m", "property": "optical response and colour of a metal", "method": {"name": "r²SCAN", "program": "dft", "known_error": "In our tests on 21 metals, its reflectance near 633 nm missed the measured one by 4 percentage points in the median, but by 19 to 28 in copper, TiN and AuAl₂, and in an earlier test by 38 in VN."}, "notes": ["The spectrum is that of independent particles, without local fields or spin–orbit coupling. The free electrons' damping isn't calculated, but taken as 0.1 eV. The transitions between bands are smeared by 0.1 eV, and their lifetimes, which would smooth peaks and dips, are left out.", "A reflectance is a flat surface's at normal incidence, and the colour is that of its mirror reflection in daylight. They and ε are means over polarisations. The film is free-standing and has that mean ε, and the sunlight is AM1.5G. The sphere is far smaller than the wavelength, and a value for a range is a mean over photon energy. The dip is the lowest clear local minimum from 390 to 750 nm, and its place is only rough.", "The lowest plasmon is taken as the first energy at which ε₁ rises through zero with an ε₂ under 2, or under 5 if that zero is sharp. The strongest peak of energy loss can lie far higher. Over 8 eV ε₁ often grazes zero, so the plasmon can be many eV wide, and another zero could have counted. Its energy hasn't been tested against measurement."], "caution": "The crystal's structure or ground state is in some doubt; see the notes after the results.", "structure": {"cell": {"a": 6.752}, "sites": [["Hf", "4a", 0, 0, 0], ["Ni", "16e", 0.6245, 0.6245, 0.6245], ["Au", "4c", 0.25, 0.25, 0.25]], "relaxed_in": "r²SCAN", "starting_structure": "a calculated one, made by putting other elements into a structure from the Materials Project or the Crystallography Open Database and relaxing it with the learned potential PET-OMat"}, "values": {"unscreened_plasma_energy_of_free_electrons_eV": 3.64, "lowest_plasmon_eV": 10.52, "interband_onset_eV": null, "reflectance_percent": {"450 nm": 45, "550 nm": 62, "633 nm": 66, "650 nm": 66}, "permittivity_at_633_nm": {"ε1": -11, "ε2": 24}, "dip_in_reflectance": {"wavelength_nm": 420, "reflectance_percent": 40}, "interband_ε2": {"0.5 eV": 51, "0.75 eV": 90, "1 eV": 55, "1.25 eV": 49, "1.5 eV": 36, "2 eV": 23, "3 eV": 12, "5 eV": 9.0}, "plasmonic_quality_−ε1/ε2_at_633_nm": 0.45, "colour_CIELAB": {"L*": 83, "a*": 0, "b*": 16, "C*": 16}, "sunlight_absorbed_by_an_opaque_piece_percent": 37, "daylight_through_a_10_nm_film_percent": 26, "absorption_of_a_small_sphere_in_water_um2_per_um3": {"400 to 700 nm": 18, "700 to 1350 nm": 3.5}, "mean_interband_ε2_from_800_to_2500_nm": 60}, "ground_state": {"method": "r²SCAN", "program": "dft", "energy_above_hull_meV_per_atom": 0, "magnetic_order": "none", "kind_of_order_is_decided_in_this_method": false}, "notes_on_the_results": {"notes": ["The mean ε₁ first rises through zero at 0.38 eV, but with an ε₂ of 45 that is too damped to count as a plasmon. The lowest zero that is sharp, or has little loss, is the plasmon at 10.52 eV.", "Up to 8 eV, the mean ε₂ of the transitions between bands has local peaks of 96 at 0.7 eV, 16 at 3.8 eV and 9.2 at 5.1 eV. It is already over 1 at 0.3 eV, the lowest energy that is looked at, so no onset is given. A clear window, in which it stays under 1 just above the plasmon, is looked for only where the plasmon lies under 5 eV.", "Between 0.5 and 5 eV, a small sphere of it in water absorbs with its most prominent peak at 4.64 eV, where its cross-section for each volume is 68 μm² per μm³ and ε is −1.9 + 6.9i. The sphere's plasmon needs ε₁ near −3.5 and a small ε₂.", "The remaining notes are on the crystal's structure and ground state.", "The magnetic order is undecided, since the lowest states are too close to rank with confidence."]}, "run_times": {"this_property": ["r²SCAN single point with independent-particle optics (6 atoms, 9×9×9 k-mesh, 50 empty bands): 3.0 min on 4 vCPUs (AMD EPYC)."]}}